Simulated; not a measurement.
{"series": "Mg adatoms on free-standing monolayers", "what_changes": "the monolayer", "about": "These values are gathered from the members' own records, and the series may have further members that aren't given here. A pair of members is compared in the methods that have both. The methods disagree on it if two put it in opposite orders, each by more than any stated margin, and it's otherwise too close to tell if one is within that margin. Signs are counted likewise. A percentage is null where the mean size is within the margin. Agreement between methods doesn't show that they're right.", "quantities": [{"quantity": "barrier for hopping, in the easiest direction, in eV", "methods_and_checks": ["Plane-wave PAW in the DFT code. Sites and paths were searched on a learned potential that was corrected to each member's first method, and were converged in every semilocal one, while any hybrid's values are single points. A barrier for hopping is the highest saddle on the lowest route that was found from the adatom's lowest site to a copy of it, less that site's energy. On flat faces, mostly of metals, r²SCAN+rVV10's barriers have a median error of 26% against 87 measurements, which misses our mark of 20%. Only 9 of them weren't on metals."], "members": [{"member": "graphene", "note": "Its own record lists a doubt.", "r²SCAN+rVV10": 0.002, "rev-vdW-DF2": 0.002, "PBEsol": 0.005}, {"member": "monolayer 1T-HfSe₂", "note": "Its own record lists a doubt.", "r²SCAN+rVV10": 0.377, "rev-vdW-DF2": 0.382, "PBEsol": 0.539, "HSE06": 0.302}, {"member": "monolayer 1T-HfS₂", "note": "Its own record lists a doubt.", "r²SCAN+rVV10": 0.413, "rev-vdW-DF2": 0.414, "PBEsol": 0.563, "HSE06": 0.316}, {"member": "monolayer 1T-PtSe₂", "note": "Its own record lists a doubt.", "r²SCAN+rVV10": 0.292, "rev-vdW-DF2": 0.211, "PBEsol": 0.263, "HSE06": 0.218}, {"member": "monolayer 1T-SnS₂", "note": "Its own record lists a doubt.", "r²SCAN+rVV10": 0.797, "rev-vdW-DF2": 0.72, "PBEsol": 0.677, "HSE06": 0.775}, {"member": "monolayer 1T-ZrS₂", "note": "Its own record lists a doubt.", "r²SCAN+rVV10": 0.711, "rev-vdW-DF2": 0.579, "PBEsol": 0.652, "HSE06": 0.698}, {"member": "monolayer MoSe₂", "note": "Its own record lists a doubt.", "r²SCAN+rVV10": 0.092, "rev-vdW-DF2": 0.053, "PBEsol": 0.091, "HSE06": 0.039}, {"member": "monolayer MoTe₂", "r²SCAN+rVV10": 0.075, "rev-vdW-DF2": 0.046, "PBEsol": 0.093, "HSE06": 0.041}, {"member": "monolayer WSe₂", "note": "Its own record lists a doubt.", "r²SCAN+rVV10": 0.037, "rev-vdW-DF2": 0.027, "PBEsol": 0.065}, {"member": "monolayer h-BN", "note": "Its own record lists a doubt.", "r²SCAN+rVV10": 0.0, "rev-vdW-DF2": 0.0, "PBEsol": 0.0}], "agreement": {"margin": 0.02, "all methods": {"on_each_member's_sign": {"agree": 8, "disagree": 0, "too_close_to_tell": 2}, "on_each_pair's_order": {"agree": 41, "disagree": 0, "too_close_to_tell": 4}}, "rev-vdW-DF2 against r²SCAN+rVV10": {"on_each_member's_sign": {"agree": 8, "disagree": 0, "too_close_to_tell": 2}, "on_each_pair's_order": {"agree": 42, "disagree": 0, "too_close_to_tell": 3}, "mean_difference": -0.0362, "mean_absolute_difference_as_percent_of_the_mean_size": 13.4, "mean_absolute_difference_in_changes_between_members_as_percent_of_their_mean_size": 15.4}, "PBEsol against r²SCAN+rVV10": {"on_each_member's_sign": {"agree": 8, "disagree": 0, "too_close_to_tell": 2}, "on_each_pair's_order": {"agree": 43, "disagree": 0, "too_close_to_tell": 2}, "mean_difference": 0.0152, "mean_absolute_difference_as_percent_of_the_mean_size": 20.4, "mean_absolute_difference_in_changes_between_members_as_percent_of_their_mean_size": 28.7}, "HSE06 against r²SCAN+rVV10": {"on_each_member's_sign": {"agree": 7, "disagree": 0}, "on_each_pair's_order": {"agree": 19, "disagree": 0, "too_close_to_tell": 2}, "mean_difference": -0.0526, "mean_absolute_difference_as_percent_of_the_mean_size": 13.3, "mean_absolute_difference_in_changes_between_members_as_percent_of_their_mean_size": 11.3}}}, {"quantity": "adsorption energy, in eV", "methods_and_checks": ["Plane-wave PAW in the DFT code. Sites and paths were searched on a learned potential that was corrected to each member's first method, and were converged in every semilocal one, while any hybrid's values are single points. An adsorption energy is from the clean slab and the free atom, and is negative where the atom binds. Against 26 measured adsorption energies of metal atoms, nearly all on metals, r²SCAN+rVV10's median error is 26% (0.53 eV; always guessing the measured median gives 15%), and it binds too strongly in 21. That misses our mark of 10%."], "members": [{"member": "graphene", "note": "Its own record lists a doubt.", "r²SCAN+rVV10": -0.14, "rev-vdW-DF2": -0.154, "PBEsol": -0.06}, {"member": "monolayer 1T-HfSe₂", "note": "Its own record lists a doubt.", "r²SCAN+rVV10": -1.352, "rev-vdW-DF2": -1.154, "PBEsol": -1.584, "HSE06+D3(BJ)": -1.205}, {"member": "monolayer 1T-HfS₂", "note": "Its own record lists a doubt.", "r²SCAN+rVV10": -1.521, "rev-vdW-DF2": -1.341, "PBEsol": -1.75, "HSE06+D3(BJ)": -1.284}, {"member": "monolayer 1T-PtSe₂", "note": "Its own record lists a doubt.", "r²SCAN+rVV10": -0.989, "rev-vdW-DF2": -0.807, "PBEsol": -0.959, "HSE06+D3(BJ)": -0.906}, {"member": "monolayer 1T-SnS₂", "note": "Its own record lists a doubt.", "r²SCAN+rVV10": -2.359, "rev-vdW-DF2": -2.22, "PBEsol": -2.265, "HSE06+D3(BJ)": -2.378}, {"member": "monolayer 1T-ZrS₂", "note": "Its own record lists a doubt.", "r²SCAN+rVV10": -2.043, "rev-vdW-DF2": -1.801, "PBEsol": -2.187, "HSE06+D3(BJ)": -1.764}, {"member": "monolayer MoSe₂", "note": "Its own record lists a doubt.", "r²SCAN+rVV10": -0.425, "rev-vdW-DF2": -0.36, "PBEsol": -0.433, "HSE06+D3(BJ)": -0.501}, {"member": "monolayer MoTe₂", "r²SCAN+rVV10": -0.347, "rev-vdW-DF2": -0.295, "PBEsol": -0.389, "HSE06+D3(BJ)": -0.487}, {"member": "monolayer WSe₂", "note": "Its own record lists a doubt.", "r²SCAN+rVV10": -0.261, "rev-vdW-DF2": -0.262, "PBEsol": -0.302, "HSE06+D3(BJ)": -0.414}, {"member": "monolayer h-BN", "note": "Its own record lists a doubt.", "r²SCAN+rVV10": -0.14, "rev-vdW-DF2": -0.149, "PBEsol": -0.066, "HSE06+D3(BJ)": -0.27}], "agreement": {"margin": 0.02, "all methods": {"on_each_member's_sign": {"agree": 10, "disagree": 0}, "on_each_pair's_order": {"agree": 43, "disagree": 0, "too_close_to_tell": 2}}, "rev-vdW-DF2 against r²SCAN+rVV10": {"on_each_member's_sign": {"agree": 10, "disagree": 0}, "on_each_pair's_order": {"agree": 44, "disagree": 0, "too_close_to_tell": 1}, "mean_difference": 0.103, "mean_absolute_difference_as_percent_of_the_mean_size": 11.3, "mean_absolute_difference_in_changes_between_members_as_percent_of_their_mean_size": 11.9}, "PBEsol against r²SCAN+rVV10": {"on_each_member's_sign": {"agree": 10, "disagree": 0}, "on_each_pair's_order": {"agree": 44, "disagree": 0, "too_close_to_tell": 1}, "mean_difference": -0.0418, "mean_absolute_difference_as_percent_of_the_mean_size": 10.2, "mean_absolute_difference_in_changes_between_members_as_percent_of_their_mean_size": 14.9}, "HSE06+D3(BJ) against r²SCAN+rVV10": {"on_each_member's_sign": {"agree": 9, "disagree": 0}, "on_each_pair's_order": {"agree": 35, "disagree": 0, "too_close_to_tell": 1}, "mean_difference": 0.0253, "mean_absolute_difference_as_percent_of_the_mean_size": 13.4, "mean_absolute_difference_in_changes_between_members_as_percent_of_their_mean_size": 20.4}}}]}